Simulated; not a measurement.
{"film": "Mo", "face": "Mo(110)", "precursor": "MoOCl4", "co_reactants": ["NH3"], "about": "A calculated cycle of thermal atomic layer deposition (ALD), in growth on one face of the film itself, so it says nothing of nucleation on another material. Its values are calculated, and use a measurement only where they say so. The precursor and the process may never have been tried, and volatility wasn't calculated. * marks an adsorbed species, (g) a gas and (s) a solid. Formulas show which atoms are joined, and no multiple bonds.", "caveat": "In rev-vdW-DF2's tests of this slab with Cl, CO and an adatom, a finer k-mesh than the energies' moved an energy of adsorption by up to 0.03 eV (1.5%), a wider cell (where the site was the same) by 0.02 eV (0.8%), and more held layers by 0.02 eV (0.9%), where the percentages are of those energies' mean size.", "series": ["Thermal ALD on Mo(110) with NH3, in which the metal's precursor changes", "Thermal ALD on Mo(110) from MoOCl4, in which the co-reactant changes", "Thermal ALD from MoOCl4 and NH3, in which the film or its face changes"], "conditions": "MoOCl4 at 10 Pa for 2 s, then NH3 at 100 Pa for 10 s, each followed by 5 s in vacuum.", "method": {"slab": "The slab was cut from the crystal at rev-vdW-DF2's lattice (a = 3.149 Å), and is 6.7 Å thick, with its lowest 50% of atoms held.", "dft": "Plane-wave PAW DFT in our DFT code. Each adsorbed fragment and each step was calculated alone on a slab about 11 to 14 Å wide. Learned potentials proposed poses and paths, and rev-vdW-DF2 gave the structures and the adsorbates' harmonic vibrations. r²SCAN+rVV10, optB88-vdW and RPBE are single points on those. optB88-vdW is close kin to rev-vdW-DF2, so their agreement shows little. RPBE has no dispersion, and can leave a molecule unbound on those structures, which acts as a false barrier to its landing, so its kinetics means little for bulky precursors.", "network": "The steps were listed by rule: the loss of each ligand, the scissions of small fragments, chosen transfers of H and of ligands, and the ways to volatile products. A step outside that list may be faster. A metal complex or silane that any of our cycles doses is taken only in the pose in which it lands, even where a step makes it on the face. Some have a form that is lower by 0.2 to about 2 eV, so such a step can be far too slow.", "rates": "Harmonic transition-state theory, on the adsorbates' own modes less a saddle's lowest, with those under 50 cm⁻¹ raised to that, and ideal gases with their full entropy. There's no tunnelling, and equivalent paths count once. Diffusion and a molecule's landing in its adsorbed state are assumed to have no barrier. An atom joins or leaves a solid, with no barrier, as a bare adatom. On a flat face a lone one usually lies well above the solid, so the last ligand may leave more easily at a real step or island. A metal atom can also do so with one of the face's O, as at a kink, and in a further run with one halogen. Either can give etching, which may or may not be real. Where DFT's layers of a compound film's own elements, or of Al or Zn, gather into islands, atoms also pass straight between those and the solids, which can speed etching as well as growth, though a step's values are a lone adatom's. Other atoms first have to leave theirs.", "simulation": "Our own mean-field rate equations, with 15 sites a nm² and nothing fitted to measurements, ran from the clean face for up to 100 cycles. Residues can go on building up for thousands, so even a growth that isn't marked as still changing may later fall, or stop. By-products never return, one with a metal, Si or B but no C or H leaves no faster than its vapour pressure in that functional allows (where it isn't also a reactant, and the calculated solids and 100 Pa of O2 can make it up; RPBE's is often many powers of ten above the others', and can give false etching), and the face keeps its structure. In a cycle, residues stay on top and block the face, and a solid that their chemical potentials favour is only noted. The precursor was also run by itself, on the steps that all its cycles on this face share, and once more with its metal's carbides, nitrides, oxides and phosphides free to grow and one atomic layer of the film within reach. Any carbon of its own can also become graphite, with no barrier, in a third such run, and in no other. In those three its own O, and its N except on a nitride, are crowded as its other fragments are. No other solid has a surface of its own, so the model can miss the growth of an oxide that ends a real window. The cycles ended sooner only where they repeated exactly, or were very slow to integrate. Any others are marked as still changing if their deposit varied by over 5% plus 0.005 atoms a nm² in the last 30, unless they swing. A swing's mean can depend on the time steps. Bare foreign adatoms that are under 1e-20 a site name no solid, unless the face also holds islands of them, or bare carbon chains.", "crowding": "A fragment's binding weakens as in DFT's layers of it, or of one with the same two or more atoms other than H, and steeply beyond the densest, which a small cell can make too sharp for a large ligand. Any other, and NH3, is raised by the layer's spreading pressure times its van der Waals footprint, and if it's volatile by at most its binding. Any attraction in DFT's layers is left out, unless single atoms gather into islands. A gas with a calculated vapour pressure counts as volatile above 1e-4 Pa, a sharp switch that can itself start or stop the growth. Only this cycle's own layers lend their curves, so another cycle on this face may crowd the same fragment differently. A molecule that may lie on top of the layer takes almost no room, so one that evaporates slowly can pile up past a layer. A metal complex's saddle is raised as its reactants are, and any other by the mean of its two sides. There are no hydrogen bonds between unlike species, so NH3 and H2O are hindered too much. In 5678 of our rev-vdW-DF2 calculations of a fragment or a saddle in a layer of another, made after this rule was chosen, the mean rise was 0.52 eV, and 0.80 eV by this rule, whose mean error was 0.50 eV (77% of the rises' mean size). 40% of those layers were of O, CO, Cl or F, and 75% on pure metals. A full layer can jam, since a step's products need their whole size in it, which can give a false lack of growth. Growth can be very sensitive to those sizes: making one residue 7% smaller cut one cycle's a hundredfold, and giving fragments that differ only in H their own sizes, in place of one, moved some onsets by over 200 K, in several functionals alike. The model also assumes that H crowds only H, that bare metal atoms crowd only each other, that a co-reactant's own O, N, halogen, Si, B, Al or Zn species crowd only each other (but for O beside a halide or oxide precursor), and that all the rest crowd each other. In DFT's layers those groups do crowd each other. The assumption stands in for a real layer's defects and for reactions on top of it, so the groups' amounts can add up to more than a real face holds. One further run has a single group."}, "checks_against_measurements": ["This model missed our pass mark against published processes (70% of each outcome right, and temperatures within 50 K, better than guessing their median and 75% in order). So did an earlier version, whose cases guided its changes. It ran at its own doses, on flat faces, and is fitted to no case, but wasn't built blind to any. Growth counted, self-limited or not, at any temperature that the paper tried, unless one foreign solid stayed favoured. The figures are rev-vdW-DF2's. Its new cases are too few for a pass. Of 6 processes that grew the metal, it grew it in 3, but all of those are just old cases with one more dose. In 6 that grew an oxide or a nitride, it grew no metal, but nothing else either. For 7 precursors, its temperatures of decomposition were a mean 219 K from the published ones (42% of the absolute temperature; +162 K with its sign), or 120 K (23%; +40 K) if their carbon can become graphite, against 85 K for guessing their median. Many of the published ones are only upper bounds, and one is disputed. On the old cases, which are no test of the changes, it grew the metal in 19 of the 24 that did (RPBE in 4, and rev-vdW-DF2 in 2 if every adsorbate crowds every other), and wrongly in 3 of the 11 that didn't. It was off by 78 K (16%; +58 K) in 18 lowest reported temperatures of growth, against 47 K for guessing, and by 267 K (50%; +255 K) in 8 of decomposition, or 126 K (24%; +37 K) with graphite, against 86 K. Temperatures outside 50 to 650 °C count as those ends, and without graphite 9 of the 15 precursors didn't decompose below 650 °C. Most of the processes that grew the metal burn the ligands of Ru, Rh or Ir, and none confirms the model's growth from a chloride, or of a silicide or an aluminide.", "Against the tabulated enthalpies of 26 whole reactions of 12 precursors (halides, carbonyls and RuO₄), for each molecule of precursor, the mean absolute error was 1.57 eV (47% of the mean size) in rev-vdW-DF2, 1.59 (47%) in r²SCAN+rVV10, 1.94 (57%) in optB88-vdW and 1.76 (52%) in RPBE. Every one was too far uphill in every method, so the methods' spread doesn't show this error. VASP repeated three of them in all but RPBE, and was a further 0.05 to 0.36 eV uphill (2% to 13% of the error). In rev-vdW-DF2, 93 differences between them of over 0.3 eV (5.1 on average) were 15% off, and 95% had the right sign. So rev-vdW-DF2 missed our pass mark (0.5 eV and 15%). For 3 that burn two precursors' ligands, the mean absolute error was 5.53 eV (8.9% of the mean size) in rev-vdW-DF2, 4.46 (7.1%) in r²SCAN+rVV10, 5.67 (9.1%) in optB88-vdW and 4.88 (7.8%) in RPBE. So rev-vdW-DF2 missed our pass mark (the same).", "Against 15 barriers of small molecules on Ru, Rh, Ir and NiAl, derived from measurements (three are those of functionals that match molecular beams, one of them RPBE), the mean absolute error was 0.41 eV (46% of the mean size) in rev-vdW-DF2, 0.50 (55%) in r²SCAN+rVV10, 0.35 (39%) in optB88-vdW and 0.16 (18%) in RPBE. On average rev-vdW-DF2 put the 7 from the gas 0.56 eV (77%) too low, the 5 splittings on the surface 0.29 eV (31%) too low and the 3 recombinations 0.28 eV (22%) too high. In rev-vdW-DF2, 29 differences between them of over 0.2 eV (0.87 on average) were 58% off, and 86% had the right sign. So rev-vdW-DF2 missed our pass mark (0.2 eV and 25%, with differences under 50% off and 85% right in sign). RPBE met it. Trends between faces are barely tested. No measured case had a halogen, a precursor or a large ligand, or was on Mo or a silicide.", "Against 9 binding energies of H, O and small molecules on Ru, Rh and Ir, derived from measurements, the mean absolute error was 0.33 eV (29% of the mean size) in rev-vdW-DF2, 0.49 (43%) in r²SCAN+rVV10, 0.33 (29%) in optB88-vdW and 0.29 (25%) in RPBE. In rev-vdW-DF2, all of them were too strong. RPBE's error is mostly that of NH₃ and two alkanes, which it binds too weakly or not at all. In rev-vdW-DF2, 7 differences between them of over 0.2 eV (0.61 on average) were 25% off, and 100% had the right sign. So rev-vdW-DF2 missed our pass mark (0.2 eV and 25%, with differences under 50% off and 85% right in sign). Trends between faces are barely tested. No measured case had a halogen, a precursor or a large ligand, or was on Mo or a compound."], "this_network": {"fragments": 36, "steps": {"with a saddle": 50, "with no saddle on their lowest proposed path": 4, "with an estimated top": 3, "dropped, since a fragment of theirs falls apart by itself": 2, "left out for want of a value": 1}, "layers": 9, "left_out": ["MoCl* + H* → Mo* + HCl*"]}, "how_steps_are_given": "Each functional's list is the reaction energy and the barrier (electronic, in eV), and log10 of the rate constant per second at 200, 300 and 400 °C. All are for the bare face, and count from reactants that lie apart, so crowding changes them. A rate is the constant times each reactant's coverage, and a landing's is for one site at its dose's pressure. The bonds and the prefactor are rev-vdW-DF2's, and the prefactor goes with the electronic barrier at 300 °C. The lists of fastest steps rank only scissions, chosen transfers and desorption, and not additions or most other reverse steps, which may be faster.", "cycle": {"simulation": "rev-vdW-DF2's at 400 °C", "outcome": "no growth of Mo, with solid MoO2 favoured", "route": "A closed route for one unit of film, which doesn't run at any useful rate. It's pieced together from the commonest steps in any of that simulation's cycles, with a preference for taking up a co-reactant and for ordinary by-products.", "net": {"reaction": "MoOCl4(g) + 2 NH3(g) → Mo(s) + N2(g) + 4 HCl(g) + H2O(g)", "electronic energy, and free energy at 200, 300 and 400 °C with each gas at 1 bar, in eV": {"rev-vdW-DF2": [2.48, 0.13, -0.27, -0.67], "r²SCAN+rVV10": [2.68, 0.33, -0.07, -0.47], "optB88-vdW": [2.7, 0.35, -0.05, -0.45], "RPBE": [2.29, -0.06, -0.46, -0.86]}, "agreement": "The functionals agree on the sign at 300 °C, where they differ by up to 0.41 eV, or 193% of its mean size.", "by_other_methods": {"about": "Enthalpy at 298 K, partly from measurement. The gases and the solid's free atoms are in each method, in Gaussians, with rev-vdW-DF2's vibrations. The atoms condense by their elements' measured enthalpies of sublimation (CRC Handbook, 2000), and a compound forms from its elements in rev-vdW-DF2. It has no spin–orbit coupling, whose lowering of a heavy atom would put deposition further downhill. No rate or simulation uses it. Against the tabulated enthalpies of 12 reductions of gaseous halides and oxides by H₂, the mean absolute error was 0.46 eV (20% of the mean size) in ωB97M-V, 0.55 (23%) in ωB97M(2) and 0.35 (15%) in CCSD(T). So ωB97M-V missed our pass mark (0.5 eV and 15%). On the 26 reactions by which the slabs' methods were checked, the mean absolute error was 0.72 eV (21% of the mean size) in ωB97M-V, 0.85 (25%) in ωB97M(2) and 0.32 (9.4%) in CCSD(T). On the 3 that burn ligands, the mean absolute error was 1.68 eV (2.7% of the mean size) in ωB97M-V, 1.68 (2.7%) in ωB97M(2) and 0.32 (2.1%) in CCSD(T) (on the 1 that gave a value). No scored case had Rh or Ir.", "enthalpy_at_25_°C_eV": {"CCSD(T)": 0.08, "ωB97M-V": -0.1, "ωB97M(2)": 0.61}}}, "doses": [{"dose": "MoOCl4", "sum": "MoOCl4(g) + 4 H* → Mo(s) + 4 HCl(g) + O*", "steps": [{"step": "MoOCl4(g) → MoOCl4*", "rev-vdW-DF2": [-6.07, 0.0, 3.7, 3.7, 3.6], "r²SCAN+rVV10": [-6.79, 0.0, 3.7, 3.7, 3.6], "optB88-vdW": [-5.98, 0.0, 3.7, 3.7, 3.6], "RPBE": [-3.88, 0.0, 3.7, 3.7, 3.6]}, {"step": "MoOCl4* → MoCl4* + O*", "note": "In DFT further bonds parted beyond its top.", "rev-vdW-DF2": [-1.16, 0.16, 10.8, 11.0, 11.2], "r²SCAN+rVV10": [-1.18, 0.18, 10.5, 10.8, 11.0], "optB88-vdW": [-1.22, 0.12, 11.1, 11.4, 11.5], "RPBE": [-1.12, 0.12, 11.1, 11.3, 11.5], "bonds_at_the_saddle": "Mo–O 2.56 Å", "log10_prefactor": 12.4}, {"step": "MoCl4* → MoCl2* + 2 Cl*, with no saddle by assumption", "note": "Many starts of MoCl4* fell apart as they relaxed on the learned potential PET-MAD, so the simulation lets it split and rejoin with no saddle, beside any path that has one. DFT didn't test that.", "reaction_energy_eV": {"rev-vdW-DF2": -0.99, "r²SCAN+rVV10": -0.95, "optB88-vdW": -0.99, "RPBE": -1.17}}, {"step": "MoCl2* → MoCl* + Cl*", "rev-vdW-DF2": [0.04, 0.38, 8.8, 9.5, 10.0], "r²SCAN+rVV10": [-0.01, 0.35, 9.1, 9.8, 10.2], "optB88-vdW": [0.06, 0.4, 8.6, 9.3, 9.9], "RPBE": [0.11, 0.49, 7.7, 8.6, 9.2], "bonds_at_the_saddle": "Mo–Cl 2.88 Å", "log10_prefactor": 12.8}, {"step": "MoCl* → Mo* + Cl*", "rev-vdW-DF2": [-0.3, 0.09, 11.7, 11.9, 12.0], "r²SCAN+rVV10": [-0.32, 0.08, 11.8, 12.0, 12.1], "optB88-vdW": [-0.28, 0.09, 11.7, 11.9, 12.0], "RPBE": [-0.19, 0.14, 11.2, 11.5, 11.6], "bonds_at_the_saddle": "Mo–Cl 2.72 Å", "log10_prefactor": 12.7}, {"step": "Mo* → Mo(s)", "reaction_energy_eV": {"rev-vdW-DF2": -1.12, "r²SCAN+rVV10": -1.18, "optB88-vdW": -1.03, "RPBE": -0.99}}, {"step": "H* + O* → OH*", "times": "4", "rev-vdW-DF2": [1.12, 1.76, -4.9, -1.6, 0.7], "r²SCAN+rVV10": [1.17, 1.86, -5.9, -2.5, 0.0], "optB88-vdW": [1.12, 1.82, -5.4, -2.1, 0.3], "RPBE": [1.11, 1.74, -4.6, -1.4, 0.8], "bonds_at_the_saddle": "O–H 1.16 Å", "log10_prefactor": 13.9}, {"step": "Cl* + OH* → HCl* + O*", "times": "4", "note": "Its lowest proposed path had no saddle. Any further barrier is the height of a pose on that path over the lowest one.", "rev-vdW-DF2": [1.37, 1.37, 1.0, 3.4, 5.0], "r²SCAN+rVV10": [1.51, 1.51, -0.5, 2.2, 4.0], "optB88-vdW": [1.35, 1.35, 1.2, 3.6, 5.2], "RPBE": [1.16, 1.16, 2.9, 4.9, 6.3], "log10_prefactor": 15.4}, {"step": "HCl* → HCl(g)", "times": "4", "rev-vdW-DF2": [0.36, 0.36, 10.5, 11.1, 11.4], "r²SCAN+rVV10": [0.43, 0.43, 9.8, 10.4, 10.9], "optB88-vdW": [0.37, 0.37, 10.4, 11.0, 11.3], "RPBE": [-0.06, 0.0, 13.0, 13.1, 13.1], "log10_prefactor": 14.2}]}, {"dose": "NH3", "sum": "2 NH3(g) + O* → N2(g) + H2O(g) + 4 H*", "steps": [{"step": "NH3(g) → NH3*", "times": "2", "rev-vdW-DF2": [-1.12, 0.0, 5.3, 5.2, 5.2], "r²SCAN+rVV10": [-1.21, 0.0, 5.3, 5.2, 5.2], "optB88-vdW": [-1.12, 0.0, 5.3, 5.2, 5.2], "RPBE": [-0.67, 0.0, 5.3, 5.2, 5.2]}, {"step": "NH3* + N* → NH2* + NH*", "times": "2", "rev-vdW-DF2": [-0.63, 0.58, 7.3, 8.1, 8.7], "r²SCAN+rVV10": [-0.65, 0.62, 7.0, 7.8, 8.4], "optB88-vdW": [-0.62, 0.6, 7.1, 7.9, 8.5], "RPBE": [-0.45, 0.7, 6.1, 7.1, 7.8], "bonds_at_the_saddle": "N–H 1.22 Å, N–H 1.45 Å", "log10_prefactor": 13.2}, {"step": "NH2* → NH* + H*", "times": "2", "rev-vdW-DF2": [-0.92, 0.52, 9.3, 10.0, 10.5], "r²SCAN+rVV10": [-1.03, 0.5, 9.5, 10.1, 10.6], "optB88-vdW": [-0.89, 0.59, 8.5, 9.3, 9.9], "RPBE": [-0.81, 0.62, 8.2, 9.1, 9.7], "bonds_at_the_saddle": "N–H 1.27 Å", "log10_prefactor": 14.5}, {"step": "NH* → H* + N*", "times": "4", "rev-vdW-DF2": [-0.2, 1.16, 2.6, 4.5, 5.9], "r²SCAN+rVV10": [-0.25, 1.21, 2.1, 4.1, 5.5], "optB88-vdW": [-0.2, 1.22, 2.0, 4.0, 5.4], "RPBE": [-0.2, 1.19, 2.4, 4.3, 5.7], "bonds_at_the_saddle": "N–H 1.30 Å", "log10_prefactor": 14.8}, {"step": "2 N* → N2*", "rev-vdW-DF2": [1.97, 2.59, -13.7, -8.9, -5.6], "r²SCAN+rVV10": [2.1, 2.78, -15.8, -10.7, -7.0], "optB88-vdW": [2.07, 2.63, -14.1, -9.3, -5.8], "RPBE": [2.01, 2.6, -13.8, -9.0, -5.6], "bonds_at_the_saddle": "N–N 1.82 Å", "log10_prefactor": 13.8}, {"step": "N2* → N2(g)", "rev-vdW-DF2": [1.61, 1.61, -0.6, 2.4, 4.4], "r²SCAN+rVV10": [1.8, 1.8, -2.6, 0.7, 3.0], "optB88-vdW": [1.5, 1.5, 0.6, 3.3, 5.2], "RPBE": [0.78, 0.78, 8.3, 9.7, 10.6], "log10_prefactor": 16.5}, {"step": "H* + O* → OH*", "times": "2", "values": "as above"}, {"step": "2 OH* → H2O* + O*", "rev-vdW-DF2": [0.32, 0.55, 8.0, 8.9, 9.5], "r²SCAN+rVV10": [0.41, 0.61, 7.4, 8.4, 9.1], "optB88-vdW": [0.34, 0.58, 7.7, 8.6, 9.2], "RPBE": [0.06, 0.52, 8.4, 9.2, 9.7], "bonds_at_the_saddle": "O–H 1.19 Å, H–O 1.23 Å", "log10_prefactor": 13.7}, {"step": "H2O* → H2O(g)", "rev-vdW-DF2": [0.68, 0.68, 8.4, 9.4, 10.2], "r²SCAN+rVV10": [0.79, 0.79, 7.2, 8.5, 9.3], "optB88-vdW": [0.69, 0.69, 8.3, 9.4, 10.1], "RPBE": [0.29, 0.29, 12.5, 12.9, 13.1], "log10_prefactor": 15.4}]}]}, "competing_reactions": {"fastest_steps_of_each_reactant_and_ligand": {"MoOCl4*": [{"step": "MoOCl4* → MoOCl2* + 2 Cl*, with no saddle by assumption", "note": "Many starts of MoOCl4* fell apart as they relaxed on the learned potential PET-MAD, so the simulation lets it split and rejoin with no saddle, beside any path that has one. DFT didn't test that.", "reaction_energy_eV": {"rev-vdW-DF2": -1.42, "r²SCAN+rVV10": -1.4, "optB88-vdW": -1.46, "RPBE": -1.45}}, {"step": "MoOCl4* → MoOCl3* + Cl*", "rev-vdW-DF2": [-1.06, 0.0, 12.2, 12.2, 12.2], "r²SCAN+rVV10": [-1.11, 0.0, 12.3, 12.3, 12.3], "optB88-vdW": [-1.06, 0.0, 12.3, 12.3, 12.3], "RPBE": [-0.89, 0.0, 12.3, 12.3, 12.3], "bonds_at_the_saddle": "Mo–Cl 2.58 Å", "log10_prefactor": 12.3}, {"step": "MoOCl4* → MoCl4* + O*", "values": "as above"}, {"step": "MoOCl4* → MoOCl4(g)", "rev-vdW-DF2": [6.07, 6.07, -46.6, -35.5, -27.7], "r²SCAN+rVV10": [6.79, 6.79, -54.3, -41.8, -33.1], "optB88-vdW": [5.98, 5.98, -45.6, -34.7, -27.0], "RPBE": [3.88, 3.88, -23.3, -16.2, -11.3], "log10_prefactor": 17.9}], "NH3*": [{"step": "NH3* + N* → NH2* + NH*", "values": "as above"}, {"step": "NH3* → NH2* + H*", "rev-vdW-DF2": [-0.83, 0.76, 5.8, 6.9, 7.7], "r²SCAN+rVV10": [-0.9, 0.78, 5.7, 6.8, 7.6], "optB88-vdW": [-0.82, 0.82, 5.2, 6.4, 7.3], "RPBE": [-0.65, 0.92, 4.1, 5.5, 6.5], "bonds_at_the_saddle": "N–H 1.33 Å", "log10_prefactor": 13.6}, {"step": "NH3* → NH3(g)", "rev-vdW-DF2": [1.12, 1.12, 4.3, 6.2, 7.5], "r²SCAN+rVV10": [1.21, 1.21, 3.3, 5.4, 6.8], "optB88-vdW": [1.12, 1.12, 4.3, 6.2, 7.4], "RPBE": [0.67, 0.67, 9.1, 10.2, 10.8], "log10_prefactor": 16.0}]}, "the_precursor_alone": {"about": "One dose and purge of the precursor on the clean face at 400 °C, in rev-vdW-DF2's simulation.", "gases_given_off_less_taken_up_per_nm2": {"MoOCl4(g)": -16, "MoCl4(g)": 13, "Cl2(g)": 4.3, "MoOCl3(g)": 1.4, "MoO2Cl2(g)": 0.037}, "left_on_each_nm2": {"O*": 14}, "doubt": "For its gases to leave at 400 °C, the model's crowding has to weaken their binding: MoCl4's by at least 3.1 eV, Cl2's by at least 3.7 eV and MoOCl3's by at least 2.6 eV. On a real face they may stay, or react in another way.", "one_of_its_routes": "MoOCl4(g) → MoCl4(g) + O*", "steps": [{"step": "MoOCl4(g) → MoOCl4*", "values": "as above"}, {"step": "MoOCl4* → MoCl4* + O*", "values": "as above"}, {"step": "MoCl4* → MoCl4(g)", "rev-vdW-DF2": [5.74, 5.74, -42.1, -31.6, -24.3], "r²SCAN+rVV10": [5.91, 5.91, -43.9, -33.1, -25.5], "optB88-vdW": [5.64, 5.64, -41.0, -30.7, -23.5], "RPBE": [3.59, 3.59, -19.2, -12.7, -8.2], "log10_prefactor": 18.9}]}, "by_thermodynamics": {"about": "Each reactant's most favourable overall reaction by itself or with the film, whatever its rate, among the calculated solids and this network's gases, by rev-vdW-DF2's free energy at 300 °C.", "MoOCl4": {"reaction": "3/2 Mo(s) + MoOCl4(g) → 2 MoCl2(s) + 1/2 MoO2(s)", "electronic energy, and free energy at 200, 300 and 400 °C with each gas at 1 bar, in eV": {"rev-vdW-DF2": [-2.94, -1.76, -1.53, -1.3], "r²SCAN+rVV10": [-3.42, -2.24, -2.01, -1.78], "optB88-vdW": [-3.24, -2.06, -1.83, -1.6], "RPBE": [-1.34, -0.16, 0.08, 0.31]}, "agreement": "The functionals disagree on the sign at 300 °C, where they differ by up to 2.09 eV, or 153% of its mean size."}, "NH3": {"reaction": "2 Mo(s) + NH3(g) → Mo2N(s) + 3/2 H2(g)", "electronic energy, and free energy at 200, 300 and 400 °C with each gas at 1 bar, in eV": {"rev-vdW-DF2": [-0.29, -0.78, -0.82, -0.86], "r²SCAN+rVV10": [-0.12, -0.61, -0.64, -0.69], "optB88-vdW": [-0.35, -0.84, -0.88, -0.92], "RPBE": [0.37, -0.12, -0.16, -0.2]}, "agreement": "The functionals agree on the sign at 300 °C, where they differ by up to 0.72 eV, or 115% of its mean size."}}, "decomposition_in_the_gas": {"method": "Single points in Gaussian bases in our DFT code, on PBE0-D3(BJ) structures, for the single steps that a search with the learned potential OrbMol-v2 found likeliest. Saddles have transition-state theory's rates, and bonds that break without one a ceiling, from rejoining at every collision. The rates are for 10 Pa of the vapour in 100 Pa of N2, and are forward ones alone, so less is lost where the products rejoin. Surfaces, chains and routes of several steps aren't counted, and can be far faster. Against 5 measured rates of silanes' and aluminium alkyls' eliminations at high pressure, the rates were off by a mean factor of 18.1 in ωB97M-V, 19.8 in PBE0-D3(BJ) and 86.0 in r²SCAN-D4. As free-energy barriers, in ωB97M-V, 8 differences between them of over 0.2 eV (0.68 on average) were 29% off, and 100% had the right sign. So ωB97M-V missed our pass mark (tenfold, with differences under 50% off and 85% right in sign). No transition metal's rate was checked, nor the slowing at low pressure. These rates aren't in the simulation.", "MoOCl4": {"fastest_at_400_°C": "MoOCl4 → MoOCl3 + Cl", "log10 of a ceiling on the calculated channels' forward rate per second at 200, 300 and 400 °C": {"ωB97M-V": [-3.8, -0.9, 1.0], "PBE0-D3(BJ)": [-5.6, -2.3, -0.1], "r²SCAN-D4": [-8.2, -4.3, -1.8], "ωB97M(2)": [-5.7, -2.4, -0.2], "CCSD(T)": [-4.7, -1.6, 0.4]}}, "NH3": {"fastest_at_400_°C": "NH3 → NH2 + H", "log10 of a ceiling on the calculated channels' forward rate per second at 200, 300 and 400 °C": {"ωB97M-V": [-38.2, -29.6, -23.6], "PBE0-D3(BJ)": [-36.8, -28.6, -22.7], "r²SCAN-D4": [-36.3, -28.1, -22.3], "ωB97M(2)": [-38.4, -29.8, -23.8], "CCSD(T)": [-37.9, -29.4, -23.5]}}}}, "simulated_growth": {"about": "Simulated every 25 °C. Growth is the metal's atoms a nm² in the last cycle, and counts from 0.15. It's unlimited, as in chemical vapour deposition, if it's over 30 or if a dose of the precursor by itself still deposits over a quarter as much after 200 to 1,900 s of it, on the shared steps, which lack any traps or routes that this cycle's add. That deposit may then still be changing, by tenfold or more. What one reactant deposits otherwise is named at about that share, and etching is a net loss of the metal. Such rates assume an endless supply of gas. Self-limited growth needn't be saturated, since the cycle may clear the residues that stop a reactant by itself. A window is where growth is self-limited, the metal's share of the deposit is within 9 at.% of the film's, the precursor doesn't go on depositing with its residues, and no foreign solid is named. One is named only if it's favoured at the end of every dose (in unlimited growth, of the precursor's), among the elements and the incomplete set of compounds, nearly all binary, that were calculated. The face also has to hold over one atom a nm² of each of its foreign elements, even if only in whole ligands, so a solid may be favoured within a window too. Of several, the one that gains most for each of its atoms is named, though another may be more stable. All four functionals put every checked deposition from a halide, a carbonyl or RuO4 too far uphill, by about half of its enthalpy's mean size, so a lack of growth, or etching, may be false even where they agree.", "doubt": "Near or below the simulated amounts of O*, DFT's layers rebuild the face or react, so their saturation is unsure, and a real face may go on reacting.", "rev-vdW-DF2": {"outcomes": {"50 to 100 °C": "no growth of Mo, with solid MoCl2 favoured", "125 to 650 °C": "no growth of Mo, with solid MoO2 favoured"}, "°C": [100, 150, 200, 250, 300, 350, 400], "Mo in a cycle": [0, 0, 0, 0, 0, 0, 0], "Mo from the precursor alone": [0, 0, 0, 0, 0, 0, 0], "at_400_°C_where_the_cycles_give_no_growth": {"left_on_each_nm2": {"O*": 14, "N*": 8.7}}}, "r²SCAN+rVV10": {"outcomes": {"50 to 650 °C": "no growth of Mo, with solid MoO2 favoured"}, "°C": [100, 150, 200, 250, 300, 350, 400], "Mo in a cycle": [0, 0, 0, 0, 0, 0, 0], "Mo from the precursor alone": [0, 0, 0, 0, 0, 0, 0], "at_400_°C_where_the_cycles_give_no_growth": {"left_on_each_nm2": {"O*": 14, "N*": 10}}}, "optB88-vdW": {"outcomes": {"50 to 100 °C": "no growth of Mo, with solid MoCl2 favoured", "125 to 650 °C": "no growth of Mo, with solid MoO2 favoured"}, "°C": [100, 150, 200, 250, 300, 350, 400], "Mo in a cycle": [0, 0, 0, 0, 0, 0, 0], "Mo from the precursor alone": [0, 0, 0, 0, 0, 0, 0], "at_400_°C_where_the_cycles_give_no_growth": {"left_on_each_nm2": {"O*": 14, "N*": 8.1}}}, "RPBE": {"outcomes": {"50 to 625 °C": "no growth of Mo, with solid Mo4O11 favoured", "650 °C": "etching"}, "°C": [100, 150, 200, 250, 300, 350, 400], "Mo in a cycle": [0, 0, 0, 0, 0, 0, 0], "Mo from the precursor alone": [0, 0, 0, 0, 0, 0, 0], "at_400_°C_where_the_cycles_give_no_growth": {"left_on_each_nm2": {"O*": 14, "N*": 7.8}}}, "rev-vdW-DF2, if every adsorbate crowds every other": {"50 to 100 °C": "no growth of Mo, with solid MoCl2 favoured", "125 to 650 °C": "no growth of Mo, with solid MoO2 favoured"}, "rev-vdW-DF2, if a metal atom can join or leave the film with one halogen, as at a kink": {"50 to 100 °C": "no growth of Mo, with solid MoCl2 favoured", "125 to 650 °C": "no growth of Mo, with solid MoO2 favoured"}}, "one_simulated_cycle": {"about": "Cycle 100 of rev-vdW-DF2's simulation at 400 °C, on each nm². Only the largest amounts are given.", "doses": [{"dose": "MoOCl4", "gases_given_off_less_taken_up": {"N2(g)": 0.18}, "left_after_its_purge": {"O*": 14, "N*": 8.3}}, {"dose": "NH3", "gases_given_off_less_taken_up": {"H2(g)": 2.5, "NH3(g)": -1.7, "N2(g)": 0.65}, "left_after_its_purge": {"O*": 14, "N*": 8.7}}]}, "simulated_window_up_to_400_°C": {"rev-vdW-DF2": "none", "r²SCAN+rVV10": "none", "optB88-vdW": "none", "RPBE": "none", "agreement": "No functional has one.", "rev-vdW-DF2, if every adsorbate crowds every other": "none", "rev-vdW-DF2, if the steps whose tops weren't found have no barrier": "none", "rev-vdW-DF2, if a metal atom can join or leave the film with one halogen, as at a kink": "none"}}